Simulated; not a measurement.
{"formula": "Ba9La2S12", "space_group": "C2/m", "property": "spin–orbit splittings at the band edges", "method": {"name": "r²SCAN with spin–orbit coupling", "program": "dft", "known_error": "In our tests on 11 semiconductors with no atom heavier than tellurium, r²SCAN's split-off energies were typically 5% under the measured ones (in Carrier and Wei, arXiv:cond-mat/0403409), while its gaps are usually too narrow, and its spin splittings have had only one test against measurement (Sakano et al., arXiv:1205.3005)."}, "notes": ["The bands, and so the gap, were made self-consistent with spin–orbit coupling, with no atom moved.", "The crystal has an inversion, which with time reversal keeps every level twofold, so no band's spins are split.", "Coordinates of k are in the reciprocal axes of the conventional cell.", "The remaining notes are on the crystal's structure and ground state.", "The gap in r²SCAN+rVV10 is typically 20 to 30% too narrow, by our tests."], "caution": "Some of these results are doubtful; see the notes after them.", "values": {"r²SCAN_gap_without_the_coupling_eV": 2.61, "r²SCAN_gap_with_the_coupling_eV": 2.59, "valence_top_at": "Γ", "conduction_bottom_at": "zone-boundary point k = (0, 1, 0)", "valence_spin_splitting_meV": 0, "valence_spin_splitting_coefficient_α_eV_Å": 0, "conduction_spin_splitting_meV": 0, "conduction_spin_splitting_coefficient_α_eV_Å": 0}, "structure": {"cell": {"a": 7.716, "b": 13.362, "c": 14.67, "beta": 100.1}, "sites": [["Ba", "2a", 0, 0, 0], ["Ba", "4g", 0, 0.3305, 0], ["Ba", "4i", 0.2591, 0, 0.741], ["Ba", "8j", 0.2406, 0.3395, 0.7407], ["La", "4h", 0, 0.1667, 0.5], ["S", "4i", 0.0972, 0, 0.3874], ["S", "4i", 0.3757, 0, 0.1253], ["S", "8j", 0.123, 0.1664, 0.8685], ["S", "8j", 0.1451, 0.3173, 0.3874]], "relaxed_in": "r²SCAN+rVV10", "starting_structure": "a calculated one from the Materials Project"}, "ground_state": {"method": "r²SCAN+rVV10", "program": "dft", "energy_above_hull_meV_per_atom": 51, "magnetic_order": "none"}, "notes_on_the_results": {"notes": ["Without the coupling, the valence edge at Γ has three levels within 60 meV. With it, the second pair of levels there lies 45 meV lower than the first, and the third 159 meV lower. The closest fit to one threefold level has a split-off energy of 128 meV. That doesn't count as a value, since without the coupling another level lies only 105 meV beyond them, and may be among those pairs.", "Without the coupling, the conduction edge isn't a threefold level that lies clear of the other bands, so it gets no split-off energy."]}, "run_times": {"this_property": ["r²SCAN single point (23 atoms, 12 k-points): 14 s on 4 vCPUs (AMD EPYC).", "r²SCAN single point (23 atoms, 60 k-points): 14 s on 16 vCPUs (AMD EPYC).", "r²SCAN single point with band energies, 3 runs (23 atoms, 12 k-points): from 15 s (bands at 33 k-points) to 31 s (bands at 61 k-points) on 16 vCPUs (AMD EPYC), summing to 67 s.", "r²SCAN+SOC single point with band energies (23 atoms, 12 k-points, with a search for the band edges over many further k-points): 51 s on 16 vCPUs (AMD EPYC).", "Together these used 36 vCPU-minutes."]}}